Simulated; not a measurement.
{"formula": "C7H12AgBrN2O7S", "space_group": "P-1", "property": "refractive index and optical absorption", "method": {"name": "r²SCAN+rVV10 by independent particles, moved to HSE06's gap, without excitons, local fields, phonons or spin–orbit coupling", "program": "dft", "known_error": "In our tests on three crystals of molecules or rare-gas atoms the refractive index was 6 to 9% too high, partly because their relaxed cells are denser than the measured ones."}, "notes": ["Local fields, which are strong in a molecule or a molecular ion, would lower the index most along its bonds, and can halve the birefringence, though they hardly changed a carbonate's.", "The onsets rest on HSE06's gap, which is too narrow in such crystals, and leave out excitons, which lower a real edge and so take back much of that error, or reverse it. In our two tests, that gap lay 0.3 and 0.4 eV above the measured edge of absorption.", "Coordinates of k are in the reciprocal axes of the conventional cell.", "The remaining notes are on the crystal's structure and ground state.", "r²SCAN+rVV10 puts Cu's and Ag's filled d levels too high, so such a compound's gap is typically 0.6 to 1.1 eV too narrow, and can close."], "structure": {"cell": {"a": 7.501, "b": 9.533, "c": 9.418, "alpha": 94.06, "beta": 105.17, "gamma": 94.17}, "sites": [["Ag", "2i", 0.0704, 0.3703, 0.1957], ["C", "2i", 0.1845, 0.1368, 0.027], ["C", "2i", 0.2383, 0.955, 0.8418], ["C", "2i", 0.2471, 0.9976, 0.9904], ["C", "2i", 0.2987, 0.824, 0.8076], ["C", "2i", 0.3122, 0.9083, 0.0997], ["C", "2i", 0.3637, 0.7361, 0.9176], ["C", "2i", 0.3675, 0.7788, 0.0624], ["O", "2i", 0.1029, 0.7678, 0.5327], ["O", "2i", 0.1292, 0.2131, 0.9228], ["O", "2i", 0.1734, 0.0365, 0.7341], ["O", "2i", 0.1875, 0.173, 0.1596], ["O", "2i", 0.3113, 0.3842, 0.4497], ["O", "2i", 0.3618, 0.6304, 0.6285], ["O", "2i", 0.4196, 0.8754, 0.58], ["N", "2i", 0.0623, 0.45, 0.7463], ["N", "2i", 0.2178, 0.1001, 0.4475], ["H", "2i", 0.1017, 0.3874, 0.8302], ["H", "2i", 0.02, 0.6136, 0.3413], ["H", "2i", 0.0837, 0.094, 0.4536], ["H", "2i", 0.1438, 0.1249, 0.7891], ["H", "2i", 0.1772, 0.484, 0.7157], ["H", "2i", 0.2185, 0.1, 0.3383], ["H", "2i", 0.2895, 0.0209, 0.4976], ["H", "2i", 0.2791, 0.198, 0.4956], ["H", "2i", 0.3208, 0.9416, 0.2137], ["H", "2i", 0.3163, 0.4763, 0.5029], ["H", "2i", 0.4124, 0.6364, 0.8897], ["H", "2i", 0.4258, 0.3822, 0.4189], ["S", "2i", 0.2945, 0.7721, 0.6222], ["Br", "2i", 0.4477, 0.6556, 0.2117]], "relaxed_in": "r²SCAN+rVV10", "starting_structure": "a measured one from the Crystallography Open Database"}, "values": {"refractive_index_at_long_wavelengths": 1.72, "electronic_permittivity": 2.98, "refractive_index_at_589_nm": 1.76, "refractive_index_at_589_nm_by_polarisation": {"at 26° from a": 1.58, "at 43° from c": 1.82, "at 44° from b": 1.87}, "birefringence_at_long_wavelengths": 0.268, "birefringence_at_589_nm": 0.298, "abbe_number": 26, "onset_of_direct_absorption_at_1_per_μm_eV": 4.08, "onset_above_band_gap_eV": 0.44, "onset_of_direct_absorption_at_10_per_μm_eV": 4.32, "direct_absorption_at_589_nm_per_μm": 0, "efficiency_of_an_ideal_solar_cell_0.5_μm_thick_by_direct_absorption_percent": 0.3}, "ground_state": {"method": "r²SCAN+rVV10", "program": "dft", "energy_above_hull_meV_per_atom": 168, "magnetic_order": "none"}, "notes_on_the_results": {"notes": ["Every transition is moved up by 1.07 eV, which makes the least direct gap 3.64 eV, as in HSE06. That is also its band gap.", "The transition across r²SCAN+rVV10's least direct gap, at the zone-boundary point k = (0, 0.5, 0), is forbidden or nearly so: its Kane energy 2|p|²/m is under 0.01 eV. The first transition at that point whose mean Kane energy is 1 eV or more lies 1.87 eV higher.", "Direct absorption that is under 1 per μm, but can still matter in a thick piece, begins at the least direct gap of 3.64 eV.", "Some polarisation reaches 1 per μm at 3.70 eV, and at 5.04 eV all of them do, a spread of 1.34 eV. The first polarisation lies at 47° from b and the last at 5° from a, 56° apart. In between, the strongest absorption falls back to 0.75 per μm, at 4.00 eV.", "Up to 11 eV, the mean ε₂, smoothed by 0.1 eV, has 6 peaks, of which the lowest in energy and the most prominent are 1.4 at 4.5 eV, 2.8 at 5.6 eV, 2.1 at 6.9 eV and 2.0 at 8.1 eV."]}, "run_times": {"this_property": ["HSE06 single point with band energies (62 atoms, 18 k-points, bands at 6 k-points): 76 s on 32 vCPUs (Intel Xeon).", "r²SCAN+rVV10 single point with independent-particle optics (62 atoms, 36 k-points, 278 bands, k·p interpolation between the k-points): 43 s on 16 vCPUs (AMD EPYC).", "r²SCAN+rVV10 single point with independent-particle optics (62 atoms, 36 k-points, 1 k-point for the optics, 88 empty bands): 31 s on 16 vCPUs (AMD EPYC).", "Together these used 60 vCPU-minutes."]}}